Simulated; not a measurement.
{"formula": "Sc3Pd4Al", "space_group": "I4/mmm", "property": "optical response and colour of a metal", "method": {"name": "r²SCAN", "program": "dft", "known_error": "In our tests on 21 metals, its reflectance near 633 nm missed the measured one by 4 percentage points in the median, but by 19 to 28 in copper, TiN and AuAl₂, and in an earlier test by 38 in VN."}, "notes": ["The spectrum is that of independent particles, without local fields or spin–orbit coupling. The free electrons' damping isn't calculated, but taken as 0.1 eV. The transitions between bands are smeared by 0.1 eV, and their lifetimes, which would smooth peaks and dips, are left out.", "A reflectance is a flat surface's at normal incidence, and the colour is that of its mirror reflection in daylight. They and ε are means over polarisations. The film is free-standing and has that mean ε, and the sunlight is AM1.5G. The sphere is far smaller than the wavelength, and a value for a range is a mean over photon energy. The dip is the lowest clear local minimum from 390 to 750 nm, and its place is only rough.", "The lowest plasmon is taken as the first energy at which ε₁ rises through zero with an ε₂ under 2, or under 5 if that zero is sharp. The strongest peak of energy loss can lie far higher. Over 8 eV ε₁ often grazes zero, so the plasmon can be many eV wide, and another zero could have counted. Its energy hasn't been tested against measurement."], "values": {"unscreened_plasma_energy_of_free_electrons_eV": 5.03, "least_unscreened_plasma_energy_over_polarisations_eV": 4.95, "polarisation_of_plasmon_and_onset": "none, as they are those of the mean ε", "lowest_plasmon_eV": 12.44, "interband_onset_eV": null, "reflectance_percent": {"450 nm": 28, "550 nm": 35, "633 nm": 60, "650 nm": 65}, "permittivity_at_633_nm": {"ε1": -4.7, "ε2": 4.5}, "dip_in_reflectance": {"wavelength_nm": 450, "reflectance_percent": 28}, "interband_ε2": {"0.5 eV": 115, "0.75 eV": 42, "1 eV": 20, "1.25 eV": 14, "1.5 eV": 7.3, "2 eV": 4.2, "3 eV": 6.3, "5 eV": 12}, "plasmonic_quality_−ε1/ε2_at_633_nm": 1.1, "colour_CIELAB": {"L*": 68, "a*": 14, "b*": 14, "C*": 19}, "sunlight_absorbed_by_an_opaque_piece_percent": 36, "daylight_through_a_10_nm_film_percent": 58, "width_of_hyperbolic_range_eV": 0.0, "absorption_of_a_small_sphere_in_water_um2_per_um3": {"400 to 700 nm": 30, "700 to 1350 nm": 4.7}, "mean_interband_ε2_from_800_to_2500_nm": 31}, "structure": {"cell": {"a": 4.569, "c": 12.984}, "sites": [["Sc", "2a", 0, 0, 0], ["Sc", "4e", 0, 0, 0.2562], ["Pd", "8g", 0, 0.5, 0.1208], ["Al", "2b", 0, 0, 0.5]], "relaxed_in": "r²SCAN", "starting_structure": "a calculated one from the Alexandria database"}, "ground_state": {"method": "r²SCAN", "program": "dft", "energy_above_hull_meV_per_atom": 26, "magnetic_order": "none"}, "notes_on_the_results": {"notes": ["The free electrons' plasma energy is 5.03 eV (5.1 across c and 5.0 along c). The mean ε₁ first rises through zero at 2.34 eV, but with an ε₂ of 5.5 that is too damped to count as a plasmon. The lowest zero that is sharp, or has little loss, is the plasmon at 12.44 eV.", "Up to 8 eV, the mean ε₂ of the transitions between bands has a local peak of 13 at 4.3 eV. It is already over 1 at 0.3 eV, the lowest energy that is looked at, so no onset is given. A clear window, in which it stays under 1 just above the plasmon, is looked for only where the plasmon lies under 5 eV.", "At 633 nm, depending on the polarisation, it reflects 61% across c and 58% along c, a contrast of 3 points.", "Between 0.5 and 5 eV, a small sphere of it in water absorbs with its most prominent peak at 2.00 eV, where its cross-section for each volume is 48 μm² per μm³ and ε is −3.0 + 3.6i for the polarisation that absorbs most. The sphere's plasmon needs ε₁ near −3.5 and a small ε₂.", "From 4.94 eV to 5.15 eV, ε₁ is negative for one polarisation and positive for another, and that is the widest of several such stretches. But to count as hyperbolic it has to be larger in size than ε₂ in both, and no such range is 0.05 eV wide. Within that stretch it comes nearest at 5.00 eV, where ε is 0.84 + 11i across c and −1.1 + 14i along c."]}, "run_times": {"this_property": ["r²SCAN single point with independent-particle optics (8 atoms, 512 k-points, 132 bands, k·p interpolation between the k-points): 1.8 min on 4 vCPUs (AMD EPYC)."]}}